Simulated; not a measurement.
{"formula": "CeNbN3", "space_group": "P2_1/m", "property": "relaxed structure and formation energy", "method": {"name": "r²SCAN", "program": "dft", "known_error": "On compounds other than oxides and halides in our tests, it missed measured formation enthalpies by 0.06 eV per atom and volumes by 1.6% on average. Its competing phases and elements may have used any of our builds. Put on one zero, their energies agreed within 0.13 meV per atom in nine of ten, but about one magnetic run in fifty ended in another state."}, "notes": ["A learned potential took the relaxation's first steps, and DFT finished it. No distortion of lower symmetry was looked for, except any that an order of spins or orbitals brings, so the crystal may be unstable against one.", "The hull is built from a list of measured and predicted phases of these elements, in the same method. Most of those were relaxed by a learned potential and then loosely by DFT, which in a few left the potential's cell as it was.", "In our tests the cohesive energies of 22 transition metals missed by 0.4 eV per atom on average, and a compound carries its elements' errors in proportion.", "A label such as N1 counts that element's sites, in the structure's order.", "The formation energy is relative to fcc Ce, bcc Nb and N₂ molecules.", "The gap in r²SCAN is typically 20 to 30% too narrow, by our tests."], "values": {"formation_energy_eV_per_atom": -1.443, "energy_above_hull_meV_per_atom": 30, "cohesive_energy_eV_per_atom": 6.4, "band_gap_eV": 1.27, "gap_is_direct": false, "least_direct_gap_eV": 1.37, "density_g_per_cm3": 5.86, "volume_Å3_per_atom": 15.59, "magnetic_order": "none", "dimensions_of_bonding": 3, "is_polar": false, "nearest_neighbours_Å": {"Nb–N": 1.88, "Ce–N": 2.25}, "neighbours": {"Ce": "7 N at 2.25 to 2.60 Å, 3 Nb (1 at 3.36 and 2 at 3.45 Å) and 6 Ce (2 at 3.76, 2 at 3.81 and 2 at 3.95 Å) [2 more Nb at 3.92 Å]", "Nb": "5 N at 1.88 to 2.14 Å, 2 Nb at 3.17 Å and 3 Ce (1 at 3.36 and 2 at 3.45 Å) [distorted NbN₅ square pyramid]", "N1": "1 Nb at 1.88 Å and 3 Ce (2 at 2.50 and 1 at 2.59 Å)", "N2": "3 Nb (2 at 2.08 and 1 at 2.14 Å) and 1 Ce at 2.60 Å", "N3": "1 Nb at 1.96 Å and 3 Ce (2 at 2.25 and 1 at 2.35 Å)"}, "lowest_mixture_of_other_formulas": [{"formula": "CeNb2N4", "space_group": "Cmcm", "share_of_atoms": 0.467, "formation_energy_eV_per_atom": -1.423, "structure_is_from": "Alexandria"}, {"formula": "Ce2NbN4", "space_group": "Pbca", "share_of_atoms": 0.467, "formation_energy_eV_per_atom": -1.507, "structure_is_by_analogy": true}, {"formula": "N2", "space_group": "Pa-3", "share_of_atoms": 0.067, "formation_energy_eV_per_atom": -0.016, "structure_is_from": "the Materials Project"}], "energy_above_that_mixture_meV_per_atom": -75}, "structure": {"cell": {"a": 5.557, "b": 3.806, "c": 7.649, "beta": 105.45}, "sites": [["Ce", "2e", 0.2155, 0.25, 0.3733], ["Nb", "2e", 0.4148, 0.25, 0.8289], ["N", "2e", 0.0876, 0.25, 0.6753], ["N", "2e", 0.4363, 0.25, 0.1131], ["N", "2e", 0.5675, 0.25, 0.6249]], "relaxed_in": "r²SCAN", "before_relaxation": {"source": "a calculated one, made by putting other elements into a structure from the Materials Project or the Crystallography Open Database and relaxing it with the learned potential PET-OMat", "space_group": "P2_1/m", "cell": {"a": 5.583, "b": 3.825, "c": 7.717, "beta": 105.76}, "sites": [["Ce", "2e", 0.2135, 0.25, 0.3753], ["Nb", "2e", 0.4201, 0.25, 0.8288], ["N", "2e", 0.0902, 0.25, 0.6716], ["N", "2e", 0.4288, 0.25, 0.1134], ["N", "2e", 0.5719, 0.25, 0.6237]]}}, "notes_on_the_results": {"notes": ["Through its 7 N, Ce shares edges with 6 Ce and 3 Nb, and corners with 3 Nb. Through its 5 N, Nb shares edges with 3 Ce and 2 Nb, and corners with 3 Ce and 2 Nb (Nb–N–Nb 133°).", "The crystal lies 30 meV per atom above another structure of this formula, one from our own calculations in space group Pnma. That structure has a formation energy of −1.474 eV per atom and 15.5 Å³ per atom, and is listed with 20 atoms in its primitive cell. On its own mesh of k-points, that structure's gap is 1.4 eV in r²SCAN.", "The relaxed crystal is itself among the listed phases, one from our own calculations.", "No moments survive from a start with parallel spins.", "The band gap is indirect, from a point near k = (0.49, 0.17, −0.49) to Γ. The least direct gap lies at Γ. Here k is in the reciprocal axes of the conventional cell."]}, "run_times": {"relaxation_and_ground_state": ["r²SCAN single point, 2 runs (10 atoms): 17 s (60 k-points, spin-polarised) and 17 s (240 k-points) on 4 vCPUs (Intel Xeon).", "r²SCAN relaxation (10 atoms, 60 k-points, 7 steps): 17 s on 4 vCPUs (Intel Xeon Platinum 8488C).", "r²SCAN single point with band energies, 3 runs (10 atoms, 60 k-points): from 7 s (bands at 21 k-points) to 12 s (bands at 120 k-points) on 4 vCPUs, summing to 30 s.", "Together these used 5.4 vCPU-minutes."]}}